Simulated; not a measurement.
{"formula": "KCrSnSe4", "space_group": "Pm", "property": "refractive index and optical absorption", "method": {"name": "r²SCAN+rVV10 by independent particles, moved to HSE06's gap, without excitons, local fields, phonons or spin–orbit coupling", "program": "dft", "known_error": "We have no test on magnets, and in our tests on 54 other crystals with direct gaps over 1.2 eV, it missed the refractive index measured below the gap by 3% on average."}, "notes": ["In a magnet one shift for all transitions is crude, and those within an ion's own shell, which colour many such crystals, are missing.", "Spin–orbit coupling, which is left out, narrows the band gap by an estimated 0.05 eV, and may move the onsets by as much.", "HSE06 can open a false gap in a magnetic chalcogenide, pnictide or intermetallic compound of V, Cr, Fe, Co or Ni that is really a metal, or make a real gap far too wide: in one of our tests three times the measured one.", "The onsets share the error of HSE06's gap. In our tests on 44 magnetic insulators of 3d metals, HSE06 missed the measured gap, mostly an edge of absorption, by 0.7 eV on average, and was usually too wide.", "The remaining notes are on the crystal's structure and ground state.", "Without a U, the gap in r²SCAN+rVV10 of a compound with moments on an open d shell can be several times too narrow.", "r²SCAN+rVV10 can choose the wrong magnetic order, or give one to a crystal that really has none."], "caution": "Some of these results are doubtful; see the notes after them.", "values": {"refractive_index_at_long_wavelengths": 2.7, "electronic_permittivity": 7.28, "refractive_index_at_589_nm": 3.02, "refractive_index_at_589_nm_by_polarisation": {"perpendicular to the ab plane": 2.69, "along b": 3.17, "along a": 3.19}, "birefringence_at_long_wavelengths": 0.414, "birefringence_at_589_nm": 0.506, "abbe_number": null, "onset_of_direct_absorption_at_1_per_μm_eV": 1.6, "onset_above_band_gap_eV": 0.5, "onset_of_direct_absorption_at_10_per_μm_eV": 2.37, "direct_absorption_at_589_nm_per_μm": 4.9, "efficiency_of_an_ideal_solar_cell_0.5_μm_thick_by_direct_absorption_percent": 18.6}, "structure": {"cell": {"a": 6.489, "b": 3.82, "c": 8.127, "beta": 106.55}, "sites": [["K", "1a", 0, 0, 0], ["Cr", "1a", 0.1403, 0, 0.5073], ["Sn", "1b", 0.6423, 0.5, 0.5049], ["Se", "1a", 0.5284, 0, 0.6984], ["Se", "1a", 0.7535, 0, 0.3114], ["Se", "1b", 0.0559, 0.5, 0.6895], ["Se", "1b", 0.2275, 0.5, 0.3257]], "relaxed_in": "r²SCAN+rVV10", "starting_structure": "a calculated one, made by putting other elements into a structure from the Materials Project or the Crystallography Open Database and relaxing it with the learned potential PET-OMat"}, "ground_state": {"method": "r²SCAN+rVV10", "program": "dft", "energy_above_hull_meV_per_atom": 0, "magnetic_order": "antiferromagnetic"}, "notes_on_the_results": {"notes": ["Every transition is moved up by 0.36 eV, which makes the least direct gap 1.54 eV, as in HSE06. The band gap in HSE06 is 1.10 eV, and without phonons nothing is absorbed between the two.", "The transition across r²SCAN+rVV10's least direct gap is forbidden or nearly so: its Kane energy 2|p|²/m is under 0.01 eV. The first transition at that point whose mean Kane energy is 1 eV or more lies 2.19 eV higher.", "Some polarisation reaches 1 per μm at 1.57 eV, and at 2.24 eV all of them do, a spread of 0.67 eV. The first polarisation lies at 5° from a and the last nearly perpendicular to the ab plane, 89° apart.", "Up to 9 eV, the mean ε₂, smoothed by 0.1 eV, has peaks of 7.7 at 3.1 eV, 7.2 at 3.9 eV and 8.7 at 5.6 eV.", "Light of 589 nm lies above the direct gap, so the index there is the real part of a complex one, which we haven't tested and which can change fast with the wavelength. The mean index rises by 0.2877 from 656 to 486 nm, for an Abbe number of 7.0, which doesn't count, since the crystal absorbs at or near those wavelengths.", "Sunlight (AM1.5G) offers 44.2 mA/cm² above the band gap of 1.10 eV, of which a film 500 nm thick on a mirror, with no reflection at its front, absorbs 25.5 by direct transitions. With only the radiative loss of a perfect absorber with that gap, a film's efficiency would be 18.6%. With so indirect a gap a real film also absorbs with a phonon's help, as silicon does, and could be far more efficient."]}, "run_times": {"this_property": ["HSE06 single point with band energies (14 atoms, 18 k-points, bands at 7 k-points, spin-polarised): 73 s on 16 vCPUs (Intel Xeon).", "PBEsol+U single point (14 atoms, 8 k-points, spin-polarised): 18 s on 4 vCPUs (Intel Xeon).", "HSE06 single point (14 atoms, 18 k-points, spin-polarised): 80 s on 16 vCPUs (Intel Xeon).", "r²SCAN+rVV10 single point with independent-particle optics (14 atoms, 120 k-points, 180 bands, k·p interpolation between the k-points, spin-polarised): 86 s on 16 vCPUs (AMD EPYC).", "r²SCAN+rVV10 single point with independent-particle optics (14 atoms, 120 k-points, 1 k-point for the optics, 32 empty bands, spin-polarised): 1.7 min on 16 vCPUs (Intel Xeon).", "Together these used 92 vCPU-minutes."]}}